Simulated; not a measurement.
{"formula": "MnPt3Sb8", "space_group": "R-3", "property": "altermagnetism and spin splitting", "method": {"name": "r²SCAN", "program": "dft", "known_error": "Its classing of a given order agreed with a second analysis for all 137 antiferromagnets in our tests, so it is as sure as the calculated order and structure."}, "notes": ["In the calculated order, spins are opposed in all of the Mn–Mn pairs at 6.53 Å and in none at 9.22 Å. The real crystal's pattern can be another.", "The values leave out spin–orbit coupling.", "The remaining notes are on the crystal's structure and ground state.", "r²SCAN can give a metal moments that are too large, or that the real one lacks, and can choose the wrong order."], "values": {"is_altermagnet": false, "largest_spin_moment_within_a_sphere_μB": 3.51}, "structure": {"cell": {"a": 9.255, "c": 11.264}, "sites": [["Mn", "3a", 0, 0, 0], ["Pt", "9e", 0.5, 0, 0], ["Sb", "6c", 0, 0, 0.3747], ["Sb", "18f", -0.0004, 0.2522, 0.1248]], "relaxed_in": "r²SCAN", "starting_structure": "a calculated one, made by putting other elements into a structure from the Materials Project or the Crystallography Open Database and relaxing it with the learned potential PET-OMat"}, "ground_state": {"method": "r²SCAN", "program": "dft", "energy_above_hull_meV_per_atom": 31, "magnetic_order": "antiferromagnetic"}, "notes_on_the_results": {"notes": ["It isn't an altermagnet, since a translation takes one spin's atoms to the other's, which makes the two spins' bands the same at every k-point. None of the orders that were searched is one."]}}